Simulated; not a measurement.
{"formula": "TbNi3Ga2", "space_group": "P6/mmm", "property": "electric field gradients and quadrupole couplings", "method": {"name": "r²SCAN", "program": "our DFT code", "known_error": "In our tests on 74 crystals, 83 quadrupole couplings of various elements lay typically 10% from the measured ones, and within 25% four times in five, though small ones can be far off."}, "notes": ["The gradients are for atoms at rest. Vzz is the tensor's principal value of largest size. A coupling is the size of eQVzz/h, for the isotope's tabulated quadrupole moment Q (Stone, IAEA, INDC(NDS)-0833, 2021). A site's number counts its element's sites in the structure's order.", "In our tests on five metals of lanthanides with 4f in the core, each relaxed in both codes, our DFT code's and VASP's gradients at atoms other than the lanthanide and Pt differed by up to a quarter, and small ones and their asymmetries by more.", "Any hyperfine field from the 4f moments of Tb is left out.", "The remaining notes are on the crystal's structure and ground state.", "Tb is calculated as trivalent, with its 4f electrons held in the core, so their moment and levels are left out. Its PAW file is pslibrary's, regenerated with an added f projector that was set by agreement with VASP."], "caution": "Some of these results are doubtful; see the notes after them.", "values": {"sites": {"Tb1": {"Vzz_1e21_V_per_m2": null}, "Tb2": {"Vzz_1e21_V_per_m2": null}, "Ni1": {"Vzz_1e21_V_per_m2": 0.97, "asymmetry": 0.48, "isotope": "61Ni", "quadrupole_coupling_size_MHz": 3.79, "highest_NQR_line_MHz": 1.97}, "Ni2": {"Vzz_1e21_V_per_m2": 2.67, "asymmetry": 0.33, "isotope": "61Ni", "quadrupole_coupling_size_MHz": 10.5, "highest_NQR_line_MHz": 5.32}, "Ga": {"Vzz_1e21_V_per_m2": -8.76, "asymmetry": 0.56, "Vzz_axis": "along c", "isotope": "69Ga", "quadrupole_coupling_size_MHz": 36.2, "highest_NQR_line_MHz": 19.0}}}, "structure": {"cell": {"a": 8.852, "c": 3.89}, "sites": [["Tb", "1a", 0, 0, 0], ["Tb", "2d", "1/3", "2/3", 0.5], ["Ni", "3f", 0.5, 0, 0], ["Ni", "6l", 0.1796, 0.3592, 0], ["Ga", "6k", 0.3159, 0, 0.5]], "relaxed_in": "r²SCAN", "starting_structure": "a calculated one from the Materials Project"}, "ground_state": {"method": "r²SCAN", "program": "our DFT code", "energy_above_hull_meV_per_atom": 11, "magnetic_order_without_4f_moments": "none"}, "notes_on_the_results": {"notes": ["In 10²¹ V/m², Vzz comes out as +20.7 (asymmetry 0.00) at Tb1 and −4.88 (asymmetry 0.00) at Tb2. That isn't given as a value, since the 4f electrons are frozen as a round shell, which leaves out their own gradient.", "By Löwdin's projections, Ga's p orbital along the axis of Vzz holds 0.98 electrons, and the two across it 0.80 each on average. These counts move charge from anions to cations, so they compare only between sites with like neighbours, and to about 0.03 electron. In our tests an imbalance of under 0.2 electron followed the gradient poorly.", "The gradient at Ni1 and Ni2 is less sure than the known error says. In our repeats of gradients over 0.3 × 10²¹ V/m² that passed our other checks, our DFT code's and VASP's sizes differed by over a quarter at 17 of 48 sites of Ni and 12 of 44 of Ir, against 4% of all others.", "At Ni1 and Ni2, a coarser mesh of k-points may change the gradient by up to a quarter, or by 0.04 × 10²¹ V/m² where it is small.", "The remaining notes are on the crystal's structure and ground state.", "The crystal lies 11 meV per atom above another structure of this formula, one from the Materials Project in space group P-62m."]}, "run_times": {"this_property": ["Our DFT code, r²SCAN single point with electric field gradients, 2 runs (18 atoms): 20 s (468 k-points) and 32 s (1,024 k-points) on 16 vCPUs (AMD EPYC).", "Our DFT code, r²SCAN single point (18 atoms, 468 k-points): 28 s on 16 vCPUs (AMD EPYC).", "Together these used 21 vCPU-minutes."]}}